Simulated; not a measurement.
{"formula": "Ag2TeSe3", "space_group": "Cc", "property": "Seebeck coefficient against doping and temperature", "of": {"carriers": "holes"}, "method": {"name": "Boltzmann equation at a constant relaxation time, on r²SCAN's bands with spin–orbit coupling and without rVV10", "program": "The DFT code and BoltzTraP2 26.3.1", "known_error": "In our tests on six undoped semimetals at 300 K, it had the wrong sign in four, and missed the measured coefficients by 9 to 177 μV/K. In later tests with the DFT code on ScAs and WSi₂, whose bands overlap by over 1 eV, it had the right signs, and missed their small coefficients by up to 7 μV/K. Our only test on a doped crystal whose bands overlap by over 0.1 eV in r²SCAN was Cu₃SbSe₄, which is really a semiconductor, and there it missed measured coefficients by up to 340 μV/K."}, "notes": ["BoltzTraP2 interpolated the bands from 755 k-points that symmetry leaves distinct, and misses further points near the edges by about 6 meV.", "Each mass is that of one parabolic band with as many holes and the same conductivity or Seebeck coefficient. Those are of the holes alone, and count the undoped crystal's own among them.", "The values without an axis are for grains of all orientations side by side. In so low a symmetry the axes are the conductivity's principal ones, which are found anew at each doping and temperature.", "While one sign of carrier conducts, the coefficient depends on how the relaxation time changes with energy, and not on its length. The second set of values has scattering in proportion to the density of states, which in doped crystals missed measurements by more, nearly always falling short, and sometimes had the wrong sign. Among undoped semimetals it had the measured sign in CoSi, NbP, NbAs, TaAs and ScAs, but on r²SCAN's bands not in Fe₂VAl.", "Doping only moves the Fermi level in the static crystal's bands, which is crude at 10²¹ per cm³. Phonon drag and polarons are left out, and whether the crystal can be so doped or so heated isn't calculated.", "The remaining notes are on the crystal's structure and ground state.", "r²SCAN+rVV10 puts Cu's and Ag's filled d levels too high, so such a compound's gap is typically 0.6 to 1.1 eV too narrow, and can close."], "caution": "Some of these results are doubtful; see the notes after them.", "values": {"seebeck_coefficient_microvolt_per_K": null}, "structure": {"cell": {"a": 6.919, "b": 12.022, "c": 7.983, "beta": 124.62}, "sites": [["Ag", "4a", 0, 0.003, 0], ["Ag", "4a", -0.0092, 0.3349, 0.5084], ["Te", "4a", 0.0079, 0.33, 0.014], ["Se", "4a", 0.4813, 0.3443, 0.2291], ["Se", "4a", 0.4883, -0.0056, 0.2264], ["Se", "4a", 0.4897, 0.3229, 0.7483]], "relaxed_in": "r²SCAN+rVV10", "starting_structure": "a calculated one from the Alexandria database"}, "ground_state": {"method": "r²SCAN+rVV10", "program": "dft", "energy_above_hull_meV_per_atom": 4, "magnetic_order": "none"}, "notes_on_the_results": {"notes": ["The interpolation puts a band edge 50 meV beyond every calculated level, which is more than our check allows. So the figures are only a guide, and aren't counted as this crystal's values.", "The undoped crystal's own electrons and holes change the coefficient by 10 μV/K or more up to 10²⁰ per cm³ at 300 K, up to 10²⁰ at 600 K and up to 10²¹ at 900 K, and the second set's often at heavier doping and lower temperature too. Those values, of which some even have their sign reversed, hang on the overlap, and on giving electrons and holes the same relaxation time. r²SCAN can close a real gap.", "The bands have an overlap of 0.19 eV, against an overlap of 0.13 eV without spin–orbit coupling. A narrow gap or an overlap can change much with the method, and these results with it.", "Within 0.3 eV of their top, the valence bands have maxima at a point near k = (0, 0.86, 0) (2 valleys, in one spin–orbit branch), at a point near k = (0, 0.78, 0) (2 valleys, in one spin–orbit branch, 0.13 eV lower), at a point near k = (0.13, 0.01, −0.25) (2 valleys, in one spin–orbit branch, 0.17 eV lower), at a point near k = (0.44, 0, 0.2) (2 valleys, 0.18 eV lower) and further off at other points. Here k is in the reciprocal axes of the conventional cell. Valleys with a barrier of under 15 meV between them count as one. Where the coupling parts the spins, a valley that is named for a point may lie beside it.", "If the real crystal has a gap, even HSE06 may leave it too narrow or closed, since the structure was relaxed without one, which can move the bonds that set it.", "The undoped values hang on the overlap, and the coefficient above all on the assumption that electrons and holes have the same relaxation time.", "The highest power factor is sought among the dopings of 10¹⁷ to 10²¹ per cm³ that give the coefficient the carriers' own sign, and leave the Fermi level within 0.5 eV of the overlap. At 900 K it is still rising at one of those limits. At 300, 600 and 900 K its coefficient is under 100 μV/K in size, so the carriers' own conduction of heat would leave a poor thermoelectric.", "The remaining notes are on the crystal's structure and ground state.", "The crystal's relaxation moved far from the starting structure."]}, "run_times": {"this_property": ["r²SCAN single point (12 atoms, 36 k-points): 26 s on 4 vCPUs (Intel Xeon).", "r²SCAN single point (12 atoms, 7×7×7 k-mesh): 39 s on 16 vCPUs (Intel Xeon).", "r²SCAN single point with band energies, 3 runs (12 atoms, 192 k-points): from 13 s (bands at 30 k-points) to 68 s (bands at 272 k-points) on 16 vCPUs, summing to 2.0 min.", "r²SCAN+SOC single point with band energies, 6 runs (12 atoms, 6×6×6 k-mesh): from 72 s (bands at 147 k-points) to 4.7 min (bands at 131 k-points) on 16 vCPUs, summing to 17 min.", "BoltzTraP2, band interpolation and Boltzmann transport (12 atoms, 18 bands, 755 irreducible k-points): 37 s on 4 vCPUs (AMD EPYC).", "BoltzTraP2, band interpolation and search for valleys (12 atoms, 18 bands, 755 irreducible k-points): 31 s on 4 vCPUs (AMD EPYC).", "Together these used 5.5 vCPU-hours."]}}